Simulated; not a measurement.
{"formula": "LaTa3O9", "space_group": "P2_1/m", "property": "Seebeck coefficient against doping and temperature", "of": {"carriers": "electrons"}, "method": {"name": "Boltzmann equation at a constant relaxation time, on HSE06's bands with spin–orbit coupling, as our own script fitted them to its levels and r²SCAN's", "program": "The DFT code and BoltzTraP2 26.3.1", "known_error": "In our only tests with gaps over 1 eV in r²SCAN, on three oxides and TiCoSb, whose gaps reach 2.2 eV, it fell short of all 14 measured coefficients, typically by a third. Our checks add no k-points between the lines that a note describes, so a value can occasionally be off by several times what they show, above all where many bands cross near an edge, as in a supercell."}, "notes": ["Each mass is that of one parabolic band with as many electrons and the same conductivity or Seebeck coefficient.", "The values without an axis are for grains of all orientations side by side. In so low a symmetry the axes are the conductivity's principal ones, which are found anew at each doping and temperature.", "While one sign of carrier conducts, the coefficient depends on how the relaxation time changes with energy, and not on its length. The second set of values has scattering in proportion to the density of states, which in doped crystals missed measurements by more, nearly always falling short, and sometimes had the wrong sign.", "Doping only moves the Fermi level in the static crystal's bands, which is crude at 10²¹ per cm³. Phonon drag and polarons are left out, and whether the crystal can be so doped or so heated isn't calculated.", "The remaining notes are on the crystal's structure and ground state.", "In a wide-gap oxide of Ti, V, Nb, Ta, Mo or W, the gap in r²SCAN is typically 0 to 15% below the measured edge of absorption, by our tests."], "structure": {"cell": {"a": 5.489, "b": 7.6, "c": 8.212, "beta": 92.32}, "sites": [["La", "2e", 0.0332, 0.25, 0.4348], ["Ta", "2a", 0, 0, 0], ["Ta", "4f", 0.4751, 0.0068, 0.6999], ["O", "2e", 0.0785, 0.25, 0.9875], ["O", "2e", 0.3637, 0.25, 0.6641], ["O", "2e", 0.449, 0.25, 0.3121], ["O", "4f", 0.1595, 0.5504, 0.7888], ["O", "4f", 0.27, 0.535, 0.4682], ["O", "4f", 0.3126, 0.5449, 0.1237]], "relaxed_in": "r²SCAN", "starting_structure": "a calculated one from the Alexandria database"}, "values": {"net_doping_per_cm3": [1e+18, 1e+19, 1e+20, 1e+21], "seebeck_coefficient_microvolt_per_K": {"300 K": [-504, -310, -152, -51], "600 K": [-630, -433, -247, -95], "900 K": [-694, -496, -302, -130]}, "seebeck_coefficient_with_scattering_by_density_of_states_microvolt_per_K": {"300 K": [-427, -233, -68, -44], "600 K": [-534, -337, -156, -57], "900 K": [-607, -409, -220, -80]}, "seebeck_coefficient_by_axis_microvolt_per_K": {"best conducting": {"300 K": [-512, -320, -164, -61], "600 K": [-651, -454, -267, -108], "900 K": [-714, -516, -322, -143]}, "second": {"300 K": [-496, -303, -139, -13], "600 K": [-598, -401, -211, -43], "900 K": [-647, -449, -253, -73]}, "third": {"300 K": [-484, -289, -121, -16], "600 K": [-581, -384, -195, -49], "900 K": [-638, -440, -246, -83]}}, "conductivity_over_relaxation_time_1e18_per_ohm_m_s": {"300 K": [0.033, 0.33, 3.1, 23], "600 K": [0.028, 0.28, 2.7, 21], "900 K": [0.024, 0.24, 2.4, 20]}, "conductivity_over_relaxation_time_by_axis_1e18_per_ohm_m_s": {"best conducting": {"300 K": [0.056, 0.56, 5.6, 52], "600 K": [0.054, 0.54, 5.4, 51], "900 K": [0.052, 0.52, 5.1, 48]}, "second": {"300 K": [0.028, 0.27, 2.5, 11], "600 K": [0.02, 0.2, 1.8, 9.6], "900 K": [0.014, 0.14, 1.4, 8.1]}, "third": {"300 K": [0.015, 0.15, 1.3, 4.2], "600 K": [0.0098, 0.097, 0.86, 3.9], "900 K": [0.0066, 0.066, 0.6, 3.5]}}, "fermi_level_above_the_conduction_band_bottom_eV": {"300 K": [-0.08, -0.02, 0.07, 0.22], "600 K": [-0.23, -0.11, 0.02, 0.21], "900 K": [-0.42, -0.24, -0.05, 0.18]}, "conductivity_mass_in_electron_masses": {"300 K": [0.85, 0.86, 0.9, 1.2], "600 K": [1.0, 1.0, 1.0, 1.3], "900 K": [1.2, 1.2, 1.2, 1.4]}, "seebeck_mass_in_electron_masses": {"300 K": [1.1, 1.1, 1.3, 1.7], "600 K": [1.4, 1.5, 1.5, 1.7], "900 K": [1.6, 1.6, 1.6, 1.7]}, "highest_power_factor_over_relaxation_time_1e10_W_per_m_K2_s": {"300 K": 8.7, "600 K": 22, "900 K": 35}, "doping_at_that_power_factor_per_cm3": {"300 K": 3e+20, "600 K": 4e+20, "900 K": 7e+20}, "seebeck_coefficient_at_that_power_factor_microvolt_per_K": {"300 K": -97, "600 K": -143, "900 K": -159}, "with_a_coefficient_of_at_least_100_microvolt_per_K": {"highest_power_factor_over_relaxation_time_1e10_W_per_m_K2_s": {"300 K": 8.7}, "doping_at_that_power_factor_per_cm3": {"300 K": 3e+20}, "seebeck_coefficient_at_that_power_factor_microvolt_per_K": {"300 K": -100}}, "gap_of_these_bands_eV": 4.65}, "ground_state": {"method": "r²SCAN", "program": "dft", "energy_above_hull_meV_per_atom": 0, "magnetic_order": "none"}, "notes_on_the_results": {"notes": ["The bands are r²SCAN's, corrected by a fit to HSE06's own levels at 36 k-points. Near the edges the fit misses a point that is left out of it by about 4 meV, on average.", "The bands have a gap of 4.65 eV, against a gap of 3.63 eV in r²SCAN with spin–orbit coupling. HSE06 places f bands only roughly, so these results would be unreliable if the narrow f bands of La lay near a band edge, which this calculation doesn't tell.", "Within 0.3 eV of their bottom, the conduction bands have minima at the zone-boundary point k = (0, 0, 0.5) (one valley) and at the zone-boundary point k = (0.5, 0, 0) (one valley, 0.08 eV higher). Here k is in the reciprocal axes of the conventional cell. Valleys with a barrier of under 15 meV between them count as one. Where two bands cross, the interpolation can make the crossing look like a valley.", "The sums count the calculated bands' states within 1.2 eV of the band edges, with BoltzTraP2's limit on the Fermi function's argument (fd._FD_XMAX) set to 60. For the second set, our script finds the mean squared velocity at each energy in bins of 0.005 meV, on up to eight randomly shifted k-meshes.", "BoltzTraP2 interpolated the bands from 1,661 k-points that symmetry leaves distinct, and misses further points near the edges by about 1 meV. The crystal's lattice planes lie up to 8.2 Å apart, so each k-point near a band edge was put on a line of 16 across the zone, at right angles to those planes. As a check, the sums were repeated with lines of half as many, and with a Fourier series that is smoother from one line to the next, each time with other random shifts. That changes the given tables of Seebeck coefficients and conductivities by 1% or less, with a coefficient's size taken as at least 86 μV/K and at most 500.", "The highest power factor is sought among the dopings of 10¹⁷ to 10²¹ per cm³ that give the coefficient the carriers' own sign, and leave the Fermi level within 0.5 eV of the gap. At 300 K its coefficient is under 100 μV/K in size, so the carriers' own conduction of heat would leave a poor thermoelectric."]}, "run_times": {"this_property": ["r²SCAN+SOC single point with band energies, 8 runs (26 atoms, 24 k-points): from 16 s (bands at 6 k-points) to 56 s (bands at 64 k-points) on 16 vCPUs (AMD EPYC), summing to 5.2 min.", "Gaussian-process model of a hybrid's correction to the bands, 3 runs: 2 to 3 s each on 4 vCPUs (AMD EPYC), summing to 7 s.", "HSE06+SOC single point with band energies, 4 runs (26 atoms, 12 k-points, light settings): from 68 s (bands at 6 k-points) to 81 s (bands at 9 k-points) on 32 vCPUs (AMD EPYC), summing to 5.0 min.", "r²SCAN+SOC single point with band energies, 20 runs (26 atoms, 24 k-points): from 59 s (bands at 70 k-points) to 6.0 min (bands at 69 k-points) on 16 vCPUs (Intel Xeon), summing to 47 min.", "BoltzTraP2, band interpolation and Boltzmann transport, 3 runs (26 atoms, 22 bands): from 28 s (836 irreducible k-points) to 36 s (1,661 irreducible k-points) on 4 vCPUs (AMD EPYC), summing to 99 s.", "BoltzTraP2, band interpolation and search for valleys (26 atoms, 22 bands, 284 irreducible k-points): 4 s on 4 vCPUs (AMD EPYC).", "Together these used 17 vCPU-hours."]}}